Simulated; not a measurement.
{"formula": "MgRuSn", "space_group": "P4/nmm", "property": "electric field gradients and quadrupole couplings", "method": {"name": "r²SCAN", "program": "dft", "known_error": "In our tests on 74 crystals, 83 quadrupole couplings of various elements lay typically 10% from the measured ones, and within 25% four times in five, though small ones can be far off."}, "notes": ["The gradients are for atoms at rest. Vzz is the tensor's principal value of largest size. A coupling is the size of eQVzz/h, for the isotope's tabulated quadrupole moment Q (Stone, IAEA, INDC(NDS)-0833, 2021).", "Spin–orbit coupling is left out, which can move the gradients at and beside Sn. In our tests it moved some heavy elements' by next to nothing, and Bi's in Bi₂Se₃ by over half."], "caution": "Some of these results are doubtful; see the notes after them.", "values": {"sites": {"Mg": {"Vzz_1e21_V_per_m2": -0.48, "asymmetry": 0.0, "Vzz_axis": "along c (towards a neighbouring Sn)", "isotope": "25Mg", "quadrupole_coupling_size_MHz": 2.29, "highest_NQR_line_MHz": 0.687}, "Ru": {"Vzz_1e21_V_per_m2": 4.56, "asymmetry": 0.0, "isotope": "101Ru", "quadrupole_coupling_size_MHz": 50.7, "highest_NQR_line_MHz": 15.2}, "Sn": {"Vzz_1e21_V_per_m2": -3.22, "asymmetry": 0.0}}}, "structure": {"origin_choice": 2, "cell": {"a": 4.362, "c": 6.27}, "sites": [["Mg", "2c", 0.25, 0.25, 0.2772], ["Ru", "2a", 0.75, 0.25, 0], ["Sn", "2c", 0.25, 0.25, 0.7553]], "relaxed_in": "r²SCAN", "starting_structure": "a calculated one from the Open Quantum Materials Database"}, "ground_state": {"method": "r²SCAN", "program": "dft", "energy_above_hull_meV_per_atom": 0, "magnetic_order": "none"}, "notes_on_the_results": {"notes": ["At Ru and Sn, a coarser mesh of k-points may change the gradient by up to a quarter, or by 0.04 × 10²¹ V/m² where it is small."]}, "run_times": {"this_property": ["r²SCAN single point with electric field gradients (6 atoms, 3,380 k-points): 9 s on 16 vCPUs (AMD EPYC).", "r²SCAN single point with electric field gradients (6 atoms, 1,536 k-points): 18 s on 4 vCPUs (AMD EPYC).", "Together these used 3.6 vCPU-minutes."]}}